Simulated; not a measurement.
{"formula": "TlCoPaSe3", "space_group": "Cmcm", "property": "plasma frequency and Fermi velocity", "method": {"name": "r²SCAN+rVV10", "program": "The DFT code and BoltzTraP2 26.3.1", "known_error": "In our tests on 28 metals, its plasma frequencies missed the measured ones by 13% in the median and were mostly too high, most of all in the magnets Fe and FeSn, at 1.7 and 2.6 times the measured."}, "notes": ["BoltzTraP2 interpolated the bands from 898 irreducible k-points. The sums over the Fermi surface are at 300 K, without spin–orbit coupling. The plasma frequency is Drude's, unscreened. All electrons are taken to have one mean free path λ, which isn't calculated. Correlations that make electrons heavier are left out.", "In reality an actinide's 5f bands are much changed by spin–orbit coupling and by correlation, which are left out, so these figures are only a rough guide wherever those bands reach the Fermi level.", "These are the figures of the magnetic order that is given, and can change much with that order.", "The remaining notes are on the crystal's structure and ground state.", "Few compounds of Pa have been made, so a missing competing phase is likelier than usual.", "A partly filled 5f shell has several states in r²SCAN, and a calculation can end in one that is up to 0.1 eV per atom above the lowest, with another gap and another ranking of the magnetic orders.", "r²SCAN puts the filled 5f levels of protactinium too high and the empty ones too low, which can close a gap, and then makes its magnetic order unreliable.", "r²SCAN+rVV10 can give a metal moments that are too large, or that the real one lacks, and can choose the wrong order.", "r²SCAN puts the magnetic metals Cr, Fe and Co too low in energy beside many of their compounds, so this crystal's energy above the hull may be too high."], "caution": "Some of these results are doubtful; see the notes after them.", "structure": {"cell": {"a": 3.89, "b": 15.019, "c": 10.346}, "sites": [["Tl", "4c", 0, 0.2509, 0.25], ["Co", "4c", 0, 0.5328, 0.25], ["Pa", "4a", 0, 0, 0], ["Se", "4c", 0, 0.9303, 0.25], ["Se", "8f", 0, 0.3688, 0.565]], "relaxed_in": "r²SCAN+rVV10", "starting_structure": "a calculated one from the Alexandria database"}, "values": {"plasma_frequency_eV": 0.77, "rms_fermi_velocity_1e5_m_per_s": 1.68, "resistivity_times_mean_free_path_1e-16_ohm_m2": 146, "lowest_plasma_frequency_eV": 0.17, "highest_plasma_frequency_eV": 1.18, "resistivity_times_mean_free_path_along_best_axis_1e-16_ohm_m2": 64.1, "resistivity_times_mean_free_path_along_worst_axis_1e-16_ohm_m2": null, "spin_polarisation_of_current_percent": -100}, "ground_state": {"method": "r²SCAN+rVV10", "program": "dft", "energy_above_hull_meV_per_atom": 31, "magnetic_order": "ferrimagnetic", "kind_of_order_is_decided_in_this_method": false}, "notes_on_the_results": {"notes": ["The plasma frequency is 1.18 eV along a, 0.59 along c and 0.17 along b, with a root mean square of 0.77.", "The resistivity times λ is 64.1 × 10⁻¹⁶ Ω m² along a, 231 along c and 1800 along b, with a harmonic mean of 146. A product of over 999 isn't given as a value, since it is only rough, and the k-mesh's noise can make it far too low.", "The mean plasma frequency is 0.00 eV for the majority spin and 0.77 eV for the minority spin, which add in squares. In these sums the two spins have 0.00 and 0.20 states per eV and atom. With one relaxation time, the current's spin polarisation is 100%, in favour of the minority spin.", "A plasma frequency under 0.2 eV may be mostly the k-mesh's noise.", "In this method it has few carriers, whose number rests on a slight overlap of the bands, so these figures are only rough.", "The remaining notes are on the crystal's structure and ground state.", "The ground state's moments on protactinium are the spins alone, without the orbital moments that spin–orbit coupling brings. The real moments on protactinium, and their order, may be quite different, or they may vanish.", "The magnetic order is undecided, since the lowest states are too close to rank with confidence.", "The ground state's bands, in r²SCAN+rVV10, touch or overlap only slightly, and that functional can close a real gap."]}, "run_times": {"this_property": ["r²SCAN+rVV10 single point with band energies, 8 runs (12 atoms, 320 k-points, spin-polarised): from 53 s (bands at 64 k-points) to 1.8 min (bands at 320 k-points) on 16 vCPUs (Intel Xeon), summing to 11 min.", "BoltzTraP2, band interpolation and Boltzmann transport, 4 runs (12 atoms, 6 bands): from 2 s (64 irreducible k-points) to 7 s (898 irreducible k-points) on 4 vCPUs (AMD EPYC), summing to 14 s.", "Together these used 2.8 vCPU-hours."]}}